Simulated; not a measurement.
{"series": "Ions by the loss of Cl from BMe₃₋ₙClₙ, in the gas", "what_changes": "the number of Me ligands that Cl replaces, n", "about": "These values are gathered from the members' own records, and the series may have further members that aren't given here. A pair of members is compared in the methods that have both. The methods disagree on it if two put it in opposite orders, each by more than any stated margin, and it's otherwise too close to tell if one is within that margin. Signs are counted likewise. A percentage is null where the mean size is within the margin. Agreement between methods doesn't show that they're right.", "quantities": [{"quantity": "the threshold at 0 K of dissociative attachment, with the electron on what is lost, in eV", "methods_and_checks": ["A threshold is the least energy that an electron has to bring for the parts at rest, with no barrier or resonance calculated, and a negative one means that the step gives out energy. Single points in PySCF, in a triple-zeta basis with diffuse functions (quadruple zeta for CCSD(T)), on ωB97X-D3(BJ) structures, with a shared spin–orbit shift and, unless the value is vertical, zero-point energy. A member may never have been made. Each ion has the lowest form that any start reached. Other isomers weren't searched for, and may lie lower. Thresholds of attachment aren't checked against measurements."], "members": [{"member": "e⁻ + BMe2Cl → BMe2 + Cl⁻", "ωB97M-V": 1.84, "PBE0-D3(BJ)": 1.76, "r²SCAN-D4": 1.65, "B2GP-PLYP-D3(BJ)": 1.77, "CCSD(T)": 1.81}, {"member": "e⁻ + BMeCl2 → BMeCl + Cl⁻", "ωB97M-V": 1.71, "PBE0-D3(BJ)": 1.62, "r²SCAN-D4": 1.51, "B2GP-PLYP-D3(BJ)": 1.63, "CCSD(T)": 1.66}, {"member": "e⁻ + BCl3 → BCl2 + Cl⁻", "ωB97M-V": 1.58, "PBE0-D3(BJ)": 1.49, "r²SCAN-D4": 1.37, "B2GP-PLYP-D3(BJ)": 1.5, "CCSD(T)": 1.52}], "agreement": {"margin": 0.05, "all methods": {"on_each_member's_sign": {"agree": 3, "disagree": 0}, "on_each_pair's_order": {"agree": 3, "disagree": 0}}, "PBE0-D3(BJ) against ωB97M-V": {"on_each_member's_sign": {"agree": 3, "disagree": 0}, "on_each_pair's_order": {"agree": 3, "disagree": 0}, "mean_difference": -0.0867, "mean_absolute_difference_as_percent_of_the_mean_size": 5.1, "mean_absolute_difference_in_changes_between_members_as_percent_of_their_mean_size": 3.8}, "r²SCAN-D4 against ωB97M-V": {"on_each_member's_sign": {"agree": 3, "disagree": 0}, "on_each_pair's_order": {"agree": 3, "disagree": 0}, "mean_difference": -0.2, "mean_absolute_difference_as_percent_of_the_mean_size": 11.7, "mean_absolute_difference_in_changes_between_members_as_percent_of_their_mean_size": 7.7}, "B2GP-PLYP-D3(BJ) against ωB97M-V": {"on_each_member's_sign": {"agree": 3, "disagree": 0}, "on_each_pair's_order": {"agree": 3, "disagree": 0}, "mean_difference": -0.0767, "mean_absolute_difference_as_percent_of_the_mean_size": 4.5, "mean_absolute_difference_in_changes_between_members_as_percent_of_their_mean_size": 3.8}, "CCSD(T) against ωB97M-V": {"on_each_member's_sign": {"agree": 3, "disagree": 0}, "on_each_pair's_order": {"agree": 3, "disagree": 0}, "mean_difference": -0.0467, "mean_absolute_difference_as_percent_of_the_mean_size": 2.7, "mean_absolute_difference_in_changes_between_members_as_percent_of_their_mean_size": 11.5}}}, {"quantity": "the threshold at 0 K of dissociative ionisation, in eV", "methods_and_checks": ["A threshold is the least energy that an electron has to bring for the parts at rest, with no barrier or resonance calculated, and a negative one means that the step gives out energy. Single points in PySCF, in a triple-zeta basis with diffuse functions (quadruple zeta for CCSD(T)), on ωB97X-D3(BJ) structures, with a shared spin–orbit shift and, unless the value is vertical, zero-point energy. A member may never have been made. Each ion has the lowest form that any start reached. Other isomers weren't searched for, and may lie lower. The check that follows covers only the members that are marked as within it. On 16 measured thresholds of dissociative ionisation (of halomethanes, three hydrides and three carbonyls), ωB97M-V is off by a mean of 0.25 eV (2.1%), which passes the limit of 3% that was set beforehand, as do its trends."], "members": [{"member": "e⁻ + BMe2Cl → BMe2⁺ + Cl + 2 e⁻", "ωB97M-V": 11.29, "PBE0-D3(BJ)": 11.35, "r²SCAN-D4": 11.33, "B2GP-PLYP-D3(BJ)": 11.28, "CCSD(T)": 11.4}, {"member": "e⁻ + BMeCl2 → BMeCl⁺ + Cl + 2 e⁻", "ωB97M-V": 11.82, "PBE0-D3(BJ)": 11.9, "r²SCAN-D4": 11.87, "B2GP-PLYP-D3(BJ)": 11.78, "CCSD(T)": 11.87}, {"member": "e⁻ + BCl3 → BCl2⁺ + Cl + 2 e⁻", "ωB97M-V": 12.37, "PBE0-D3(BJ)": 12.46, "r²SCAN-D4": 12.42, "B2GP-PLYP-D3(BJ)": 12.31, "CCSD(T)": 12.39}], "agreement": {"margin": 0.05, "all methods": {"on_each_member's_sign": {"agree": 3, "disagree": 0}, "on_each_pair's_order": {"agree": 3, "disagree": 0}}, "PBE0-D3(BJ) against ωB97M-V": {"on_each_member's_sign": {"agree": 3, "disagree": 0}, "on_each_pair's_order": {"agree": 3, "disagree": 0}, "mean_difference": 0.0767, "mean_absolute_difference_as_percent_of_the_mean_size": 0.6, "mean_absolute_difference_in_changes_between_members_as_percent_of_their_mean_size": 2.8}, "r²SCAN-D4 against ωB97M-V": {"on_each_member's_sign": {"agree": 3, "disagree": 0}, "on_each_pair's_order": {"agree": 3, "disagree": 0}, "mean_difference": 0.0467, "mean_absolute_difference_as_percent_of_the_mean_size": 0.4, "mean_absolute_difference_in_changes_between_members_as_percent_of_their_mean_size": 0.9}, "B2GP-PLYP-D3(BJ) against ωB97M-V": {"on_each_member's_sign": {"agree": 3, "disagree": 0}, "on_each_pair's_order": {"agree": 3, "disagree": 0}, "mean_difference": -0.0367, "mean_absolute_difference_as_percent_of_the_mean_size": 0.3, "mean_absolute_difference_in_changes_between_members_as_percent_of_their_mean_size": 4.6}, "CCSD(T) against ωB97M-V": {"on_each_member's_sign": {"agree": 3, "disagree": 0}, "on_each_pair's_order": {"agree": 3, "disagree": 0}, "mean_difference": 0.06, "mean_absolute_difference_as_percent_of_the_mean_size": 0.5, "mean_absolute_difference_in_changes_between_members_as_percent_of_their_mean_size": 8.3}}}, {"quantity": "the threshold at 0 K of dissociative attachment, with the electron on what remains, in eV", "methods_and_checks": ["A threshold is the least energy that an electron has to bring for the parts at rest, with no barrier or resonance calculated, and a negative one means that the step gives out energy. Single points in PySCF, in a triple-zeta basis with diffuse functions (quadruple zeta for CCSD(T)), on ωB97X-D3(BJ) structures, with a shared spin–orbit shift and, unless the value is vertical, zero-point energy. A member may never have been made. Each ion has the lowest form that any start reached. Other isomers weren't searched for, and may lie lower. Thresholds of attachment aren't checked against measurements."], "members": [{"member": "e⁻ + BMe2Cl → BMe2⁻ + Cl", "ωB97M-V": 5.37, "PBE0-D3(BJ)": 5.39, "r²SCAN-D4": 5.37, "B2GP-PLYP-D3(BJ)": 5.33, "CCSD(T)": 5.17}, {"member": "e⁻ + BMeCl2 → BMeCl⁻ + Cl", "ωB97M-V": 4.61, "PBE0-D3(BJ)": 4.7, "r²SCAN-D4": 4.71, "B2GP-PLYP-D3(BJ)": 4.63, "CCSD(T)": 4.48}, {"member": "e⁻ + BCl3 → BCl2⁻ + Cl", "ωB97M-V": 3.74, "PBE0-D3(BJ)": 3.85, "r²SCAN-D4": 3.85, "B2GP-PLYP-D3(BJ)": 3.78, "CCSD(T)": 3.61}], "agreement": {"margin": 0.05, "all methods": {"on_each_member's_sign": {"agree": 3, "disagree": 0}, "on_each_pair's_order": {"agree": 3, "disagree": 0}}, "PBE0-D3(BJ) against ωB97M-V": {"on_each_member's_sign": {"agree": 3, "disagree": 0}, "on_each_pair's_order": {"agree": 3, "disagree": 0}, "mean_difference": 0.0733, "mean_absolute_difference_as_percent_of_the_mean_size": 1.6, "mean_absolute_difference_in_changes_between_members_as_percent_of_their_mean_size": 5.5}, "r²SCAN-D4 against ωB97M-V": {"on_each_member's_sign": {"agree": 3, "disagree": 0}, "on_each_pair's_order": {"agree": 3, "disagree": 0}, "mean_difference": 0.07, "mean_absolute_difference_as_percent_of_the_mean_size": 1.5, "mean_absolute_difference_in_changes_between_members_as_percent_of_their_mean_size": 6.7}, "B2GP-PLYP-D3(BJ) against ωB97M-V": {"on_each_member's_sign": {"agree": 3, "disagree": 0}, "on_each_pair's_order": {"agree": 3, "disagree": 0}, "mean_difference": 0.00667, "mean_absolute_difference_as_percent_of_the_mean_size": 0.7, "mean_absolute_difference_in_changes_between_members_as_percent_of_their_mean_size": 4.9}, "CCSD(T) against ωB97M-V": {"on_each_member's_sign": {"agree": 3, "disagree": 0}, "on_each_pair's_order": {"agree": 3, "disagree": 0}, "mean_difference": -0.153, "mean_absolute_difference_as_percent_of_the_mean_size": 3.4, "mean_absolute_difference_in_changes_between_members_as_percent_of_their_mean_size": 4.3}}}]}